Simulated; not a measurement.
{"formula": "LaNiAgP2", "space_group": "P4/nmm", "property": "relaxed structure and formation energy", "method": {"name": "r²SCAN", "program": "dft", "known_error": "On compounds other than oxides and halides in our tests, it missed measured formation enthalpies by 0.06 eV per atom and volumes by 1.6% on average. Its competing phases and elements may have used any of our builds. Put on one zero, their energies agreed within 0.13 meV per atom in nine of ten, but about one magnetic run in fifty ended in another state."}, "notes": ["A learned potential took the relaxation's first steps, and DFT finished it. No distortion of lower symmetry was looked for, except any that an order of spins or orbitals brings, so the crystal may be unstable against one.", "The hull is built from a list of measured and predicted phases of these elements, in the same method. Most of those were relaxed by a learned potential and then loosely by DFT, which in a few left the potential's cell as it was.", "In our tests the cohesive energies of 22 transition metals missed by 0.4 eV per atom on average, and a compound carries its elements' errors in proportion.", "The states at the Fermi level are averaged over about 0.1 eV.", "A label such as P1 counts that element's sites, in the structure's order.", "Our list of phases has no other structure of this formula, so none was compared."], "structure": {"origin_choice": 2, "cell": {"a": 4.211, "c": 9.892}, "sites": [["La", "2c", 0.25, 0.25, 0.2713], ["Ni", "2c", 0.25, 0.25, 0.5944], ["Ag", "2a", 0.75, 0.25, 0], ["P", "2b", 0.75, 0.25, 0.5], ["P", "2c", 0.25, 0.25, 0.8317]], "relaxed_in": "r²SCAN", "before_relaxation": {"source": "a guess, made by putting other elements into another crystal's structure, and relaxing or resizing it with learned potentials", "space_group": "P4/nmm", "origin_choice": 2, "cell": {"a": 4.21, "c": 9.921}, "sites": [["La", "2c", 0.25, 0.25, 0.2713], ["Ni", "2c", 0.25, 0.25, 0.5944], ["Ag", "2a", 0.75, 0.25, 0], ["P", "2b", 0.75, 0.25, 0.5], ["P", "2c", 0.25, 0.25, 0.8314]]}}, "values": {"formation_energy_eV_per_atom": -0.928, "energy_above_hull_meV_per_atom": 12, "cohesive_energy_eV_per_atom": 4.57, "band_gap_eV": 0.0, "states_at_fermi_level_per_eV_per_atom": 0.27, "unenhanced_sommerfeld_coefficient_mJ_per_K2_per_mol_of_atoms": 0.63, "density_g_per_cm3": 6.96, "volume_Å3_per_atom": 17.54, "magnetic_order": "none", "dimensions_of_bonding": 3, "is_polar": false, "nearest_neighbours_Å": {"Ni–P": 2.3, "Ag–P": 2.68, "La–P": 3.09}, "neighbours": {"La": "8 P (4 at 3.09 and 4 at 3.15 Å), 5 Ni (1 at 3.20 and 4 at 3.26 Å) and 4 Ag at 3.41 Å", "Ni": "5 P (4 at 2.30 and 1 at 2.35 Å) and 5 La (1 at 3.20 and 4 at 3.26 Å) [NiP₅ square pyramid]", "Ag": "4 P at 2.68 Å, 4 Ag at 2.98 Å and 4 La at 3.41 Å [AgP₄ tetrahedron, angles 103 to 113°]", "P1": "4 Ni at 2.30 Å and 4 La at 3.09 Å", "P2": "1 Ni at 2.35 Å, 4 Ag at 2.68 Å and 4 La at 3.15 Å"}, "shortest_distances_of_other_pairs_Å": {"Ni–Ni": 3.52}, "lowest_mixture_of_other_formulas": [{"formula": "La6Ni6P17", "space_group": "I-43m", "share_of_atoms": 0.405, "formation_energy_eV_per_atom": -1.038, "structure_is_from": "the Materials Project"}, {"formula": "LaNi5P3", "space_group": "Cmcm", "share_of_atoms": 0.209, "formation_energy_eV_per_atom": -0.864, "structure_is_from": "the Materials Project"}, {"formula": "Ag", "share_of_atoms": 0.2}, {"formula": "LaP", "space_group": "Fm-3m", "share_of_atoms": 0.186, "formation_energy_eV_per_atom": -1.823, "structure_is_from": "the Materials Project"}], "energy_above_that_mixture_meV_per_atom": 12}, "notes_on_the_results": {"notes": ["Through its 8 P, La shares faces with 4 La and 5 Ni, edges with 4 La and 4 Ag, and corners with 4 La, 4 Ni and 8 Ag. Through its 5 P, Ni shares faces with 5 La, edges with 4 Ni, and corners with 4 La, 4 Ni (Ni–P–Ni 132°) and 4 Ag. Through its 4 P, Ag shares edges with 4 La and 4 Ag, and corners with 8 La, 4 Ni and 4 Ag (Ag–P–Ag 103°).", "The formation energy is relative to double hcp La, ferromagnetic fcc Ni, fcc Ag and black P (measured enthalpies usually start from red P or else from white P, which lies higher).", "The relaxed crystal is itself among the listed phases, one built by analogy with a form of LaNiPdP₂.", "No lower state came from starting with parallel or opposed spins.", "It has no gap, as the valence and conduction bands overlap, by at least 0.67 eV."]}, "run_times": {"relaxation_and_ground_state": ["The learned potential PET-OMat, first guess at the structure, which DFT may not use (10 atoms): 7 s on 4 vCPUs (Intel Xeon).", "r²SCAN single point, 10 runs: from 10 s (10 atoms, 216 k-points, light settings) to 38 s (20 atoms, 98 k-points, spin-polarised, light settings) on 4 vCPUs (AMD EPYC), summing to 3.3 min.", "r²SCAN single point, 2 runs (20 atoms, 108 k-points, spin-polarised, light settings): 20 to 25 s each on 16 vCPUs (AMD EPYC).", "r²SCAN relaxation (10 atoms, 256 k-points, 5 steps): 15 s on 16 vCPUs (AMD EPYC).", "r²SCAN single point with band energies, 2 runs (10 atoms, 256 k-points): 9 s (bands at 126 k-points) and 21 s (bands at 416 k-points) on 16 vCPUs (AMD EPYC).", "r²SCAN single point with band energies, 2 runs (10 atoms, 256 k-points): 10 s (bands at 27 k-points) and 13 s (bands at 10 k-points) on 4 vCPUs (AMD EPYC).", "Together these used 39 vCPU-minutes."]}}